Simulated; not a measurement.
{"formula": "Mg3GeTe4", "space_group": "I-42m", "property": "Bader charges", "method": {"name": "r²SCAN+rVV10, with Bader's analysis of the density", "program": "our DFT code", "known_error": "In our tests on over 100 crystals, our DFT code's and VASP's mean charges of an element differed by 0.01 e in the median, and by about 0.3 e at most, in perchlorates, where our DFT code's match a calculation with all the electrons."}, "notes": ["A Bader charge is not an oxidation state: in a salt it's usually smaller, and in an alloy it also counts how the atoms share the space.", "Our own script averages the atoms' charges, and gives any maximum of the density on a bond between two like atoms of a non-metal or metalloid to those atoms.", "The values leave out spin–orbit coupling.", "The remaining notes are on the crystal's structure and ground state.", "The gap in r²SCAN+rVV10 is typically 20 to 30% too narrow, by our tests."], "values": {"mean_charges_e": {"Mg": 1.6, "Ge": 0.51, "Te": -1.33}, "mean_basin_volumes_Å3": {"Mg": 7.7, "Ge": 26.0, "Te": 56.5}}, "structure": {"cell": {"a": 6.502, "c": 13.019}, "sites": [["Mg", "2a", 0, 0, 0], ["Mg", "4d", 0, 0.5, 0.25], ["Ge", "2b", 0, 0, 0.5], ["Te", "8i", 0.2424, 0.2424, 0.1282]], "relaxed_in": "r²SCAN+rVV10", "starting_structure": "a calculated one from the Alexandria database"}, "ground_state": {"method": "r²SCAN+rVV10", "program": "our DFT code", "energy_above_hull_meV_per_atom": 115, "magnetic_order": "none"}, "run_times": {"this_property": ["Our DFT code, r²SCAN+rVV10 single point with Bader charges (8 atoms, 147 k-points): 27 s on 4 vCPUs (AMD EPYC)."]}}